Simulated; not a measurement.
{"formula": "TlS", "space_group": "I4/mcm", "property": "Seebeck coefficient against doping and temperature", "of": {"carriers": "holes"}, "method": {"name": "Boltzmann equation at a constant relaxation time, on HSE06's bands with spin–orbit coupling, as our own script fitted them to its levels and r²SCAN's", "program": "The DFT code and BoltzTraP2 26.3.1", "known_error": "In our tests on 16 doped crystals with gaps under 1 eV in r²SCAN, it missed 66 measured coefficients by 20 μV/K in the median, and nine in ten by under 70."}, "notes": ["BoltzTraP2 interpolated the bands from 212 k-points that symmetry leaves distinct, and misses further points near the edges by about 2 meV.", "Each mass is that of one parabolic band with as many holes and the same conductivity or Seebeck coefficient. Those are of the holes alone, and count the undoped crystal's own among them.", "The values without an axis are for grains of all orientations side by side.", "While one sign of carrier conducts, the coefficient depends on how the relaxation time changes with energy, and not on its length. The second set of values has scattering in proportion to the density of states, which in doped crystals missed measurements by more, nearly always falling short, and sometimes had the wrong sign.", "The highest power factor is sought among the dopings of 10¹⁷ to 10²¹ per cm³ that give the coefficient the carriers' own sign, and leave the Fermi level within 0.5 eV of the gap.", "Doping only moves the Fermi level in the static crystal's bands, which is crude at 10²¹ per cm³. Phonon drag and polarons are left out, and whether the crystal can be so doped or so heated isn't calculated.", "The remaining notes are on the crystal's structure and ground state.", "Without spin–orbit coupling, a narrow gap in r²SCAN+rVV10 of a compound of Sb, Te, Hg or Tl can be too wide as well as too narrow."], "caution": "Some of these results are doubtful; see the notes after them.", "values": {"net_doping_per_cm3": [1e+18, 1e+19, 1e+20, 1e+21], "seebeck_coefficient_microvolt_per_K": {"300 K": [410, 219, 71, null], "600 K": [500, 304, 128, null], "900 K": [529, 356, 171, null]}, "seebeck_coefficient_with_scattering_by_density_of_states_microvolt_per_K": {"300 K": [360, 174, 44, null], "600 K": [449, 255, 86, null], "900 K": [489, 302, 120, null]}, "seebeck_coefficient_by_axis_microvolt_per_K": {"a": {"300 K": [409, 217, 69, null], "600 K": [497, 301, 125, null], "900 K": [532, 352, 166, null]}, "c": {"300 K": [417, 226, 78, null], "600 K": [512, 316, 141, null], "900 K": [514, 374, 190, null]}}, "conductivity_over_relaxation_time_1e18_per_ohm_m_s": {"300 K": [0.058, 0.57, 5.3, null], "600 K": [0.054, 0.54, 5.1, null], "900 K": [0.052, 0.51, 4.8, null]}, "conductivity_over_relaxation_time_by_axis_1e18_per_ohm_m_s": {"a": {"300 K": [0.073, 0.72, 6.6, null], "600 K": [0.068, 0.68, 6.3, null], "900 K": [0.064, 0.63, 5.9, null]}, "c": {"300 K": [0.026, 0.26, 2.7, null], "600 K": [0.027, 0.27, 2.7, null], "900 K": [0.028, 0.27, 2.7, null]}}, "undoped_seebeck_coefficient_microvolt_per_K": {"600 K": -235, "900 K": -168}, "undoped_seebeck_coefficient_with_scattering_by_density_of_states_microvolt_per_K": {"600 K": 150, "900 K": 160}, "undoped_seebeck_coefficient_by_axis_microvolt_per_K": {"a": {"600 K": -29, "900 K": -18}, "c": {"600 K": -664, "900 K": -475}}, "undoped_conductivity_over_relaxation_time_1e18_per_ohm_m_s": {"600 K": 0.00024, "900 K": 0.013}, "undoped_conductivity_over_relaxation_time_by_axis_1e18_per_ohm_m_s": {"a": {"600 K": 0.00025, "900 K": 0.013}, "c": {"600 K": 0.00024, "900 K": 0.012}}, "undoped_carriers_of_each_sign_per_cm3": {"600 K": 1800000000000000.0, "900 K": 1e+17}, "fermi_level_below_the_valence_band_top_eV": {"300 K": [-0.06, 0.01, 0.14, null], "600 K": [-0.17, -0.05, 0.12, null], "900 K": [-0.31, -0.13, 0.09, null]}, "conductivity_mass_in_electron_masses": {"300 K": [0.49, 0.49, 0.53, null], "600 K": [0.52, 0.52, 0.55, null], "900 K": [0.55, 0.55, 0.58, null]}, "seebeck_mass_in_electron_masses": {"300 K": [0.52, 0.52, 0.52, null], "600 K": [0.52, 0.52, 0.53, null], "900 K": [0.53, 0.53, 0.53, null]}, "highest_power_factor_over_relaxation_time_1e10_W_per_m_K2_s": {"300 K": 3.2, "600 K": 8.4, "900 K": 14}, "doping_at_that_power_factor_per_cm3": {"300 K": 3e+19, "600 K": 8e+19, "900 K": 1e+20}, "seebeck_coefficient_at_that_power_factor_microvolt_per_K": {"300 K": 137, "600 K": 140, "900 K": 147}, "gap_of_these_bands_eV": 1.04}, "structure": {"cell": {"a": 7.761, "c": 6.855}, "sites": [["Tl", "4a", 0, 0, 0.25], ["Tl", "4b", 0, 0.5, 0.25], ["S", "8h", 0.1745, 0.6745, 0]], "relaxed_in": "r²SCAN+rVV10", "starting_structure": "a measured one from the Crystallography Open Database"}, "ground_state": {"method": "r²SCAN+rVV10", "program": "dft", "energy_above_hull_meV_per_atom": 0, "magnetic_order": "none"}, "notes_on_the_results": {"notes": ["The bands are r²SCAN's, corrected by a fit to HSE06's own levels at 45 k-points. Near the edges the fit misses a point that is left out of it by about 3 meV, on average.", "The bands have a gap of 1.04 eV, against a gap of 0.60 eV in r²SCAN with spin–orbit coupling.", "Within 0.3 eV of their top, the valence bands have maxima at the zone-boundary point k = (1, 0, 0) (one valley). Here k is in the reciprocal axes of the conventional cell. Valleys with a barrier of under 15 meV between them count as one.", "The undoped crystal's own electrons and holes change the coefficient by 10 μV/K or more up to 10¹⁸ per cm³ at 900 K, and the second set's often at heavier doping and lower temperature too. Those values hang on the gap, and on giving electrons and holes the same relaxation time.", "The undoped values hang on the gap, and the coefficient above all on the assumption that electrons and holes have the same relaxation time. At 600 and 900 K the two sets disagree even in its sign, so the bands alone don't settle it. At 600 K they hold only for a perfect crystal, since a real one's defects can outnumber so few carriers. At 300 K the gap is too wide for the sums to give them.", "A null Seebeck coefficient at one doping is where the Fermi level would lie over 0.5 eV beyond the gap, which wasn't calculated."]}, "run_times": {"this_property": ["r²SCAN single point, 2 runs (8 atoms): 4 s (45 k-points) and 7 s (192 k-points) on 4 vCPUs (AMD EPYC).", "r²SCAN single point with band energies, 4 runs (8 atoms, 5×5×5 k-mesh): from 4 s (bands at 12 k-points) to 8 s (bands at 67 k-points) on 4 vCPUs (AMD EPYC), summing to 24 s.", "r²SCAN+SOC single point with band energies, 4 runs (8 atoms, 5×5×5 k-mesh): from 7 s (bands at 6 k-points) to 17 s (bands at 116 k-points) on 16 vCPUs (AMD EPYC), summing to 48 s.", "Gaussian-process model of a hybrid's correction to the bands, 3 runs: 2 s each on 4 vCPUs (AMD EPYC), summing to 6 s.", "HSE06+SOC single point with band energies, 2 runs (8 atoms, 3×3×3 k-mesh, light settings): 53 s (bands at 17 k-points) and 67 s (bands at 22 k-points) on 16 vCPUs (AMD EPYC).", "BoltzTraP2, band interpolation and Boltzmann transport (8 atoms, 3 bands, 212 irreducible k-points): 4 s on 4 vCPUs (AMD EPYC).", "BoltzTraP2, band interpolation and search for valleys (8 atoms, 3 bands, 212 irreducible k-points): 2 s on 4 vCPUs (AMD EPYC).", "Together these used 48 vCPU-minutes."]}}